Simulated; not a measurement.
{"formula": "Pd6CuTe", "space_group": "C2/m", "property": "Bader charges", "method": {"name": "r²SCAN, with Bader's analysis of the density", "program": "our DFT code", "known_error": "In our tests on over 100 crystals, our DFT code's and VASP's mean charges of an element differed by 0.01 e in the median, and by about 0.3 e at most, in perchlorates, where our DFT code's match a calculation with all the electrons."}, "notes": ["A Bader charge is not an oxidation state: in a salt it's usually smaller, and in an alloy it also counts how the atoms share the space.", "Our own script averages the atoms' charges, and gives any maximum of the density on a bond between two like atoms of a non-metal or metalloid to those atoms.", "Electrons between the atoms, as in an electride, count as an atom's unless the density has a maximum there.", "The values leave out spin–orbit coupling."], "structure": {"cell": {"a": 8.561, "b": 4.106, "c": 7.898, "beta": 117.7}, "sites": [["Pd", "4i", 0.2399, 0, 0.8754], ["Pd", "4i", 0.2494, 0, 0.3694], ["Pd", "4i", 0.4975, 0, 0.7698], ["Cu", "2a", 0, 0, 0], ["Te", "2c", 0, 0, 0.5]], "relaxed_in": "r²SCAN", "starting_structure": "a calculated one from the Alexandria database"}, "values": {"mean_charges_e": {"Pd": -0.11, "Cu": 0.28, "Te": 0.4}, "mean_basin_volumes_Å3": {"Pd": 15.5, "Cu": 11.7, "Te": 18.2}}, "ground_state": {"method": "r²SCAN", "program": "our DFT code", "energy_above_hull_meV_per_atom": 31, "magnetic_order": "none"}, "run_times": {"this_property": ["Our DFT code, r²SCAN single point with Bader charges (8 atoms, 720 k-points): 16 s on 16 vCPUs (AMD EPYC)."]}}